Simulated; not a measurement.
{"formula": "Ba3CrN3", "space_group": "P6_3/m", "property": "optical response and colour of a metal", "method": {"name": "r²SCAN", "program": "dft", "known_error": "In our tests on 21 metals, its reflectance near 633 nm missed the measured one by 4 percentage points in the median, but by 19 to 28 in copper, TiN and AuAl₂, and in an earlier test by 38 in VN."}, "notes": ["The spectrum is that of independent particles, without local fields or spin–orbit coupling. The free electrons' damping isn't calculated, but taken as 0.1 eV. The transitions between bands are smeared by 0.1 eV, and their lifetimes, which would smooth peaks and dips, are left out.", "A reflectance is a flat surface's at normal incidence, and the colour is that of its mirror reflection in daylight. They and ε are means over polarisations. The film is free-standing and has that mean ε, and the sunlight is AM1.5G. The sphere is far smaller than the wavelength, and a value for a range is a mean over photon energy. The dip is the lowest clear local minimum from 390 to 750 nm, and its place is only rough."], "caution": "Some of these results are doubtful; see the notes after them.", "structure": {"cell": {"a": 8.344, "c": 5.439}, "sites": [["Ba", "6h", 0.3614, 0.0795, 0.25], ["Cr", "2c", "1/3", "2/3", 0.25], ["N", "6h", 0.1353, 0.68, 0.25]], "relaxed_in": "r²SCAN", "starting_structure": "a calculated one from the Materials Project"}, "values": {"unscreened_plasma_energy_of_free_electrons_eV": null, "polarisation_of_plasmon_and_onset": "none, as they are those of the mean ε", "lowest_plasmon_eV": null, "interband_onset_eV": 0.6, "reflectance_percent": {"450 nm": 21, "550 nm": 27, "633 nm": 23, "650 nm": 23}, "permittivity_at_633_nm": {"ε1": 6.8, "ε2": 3.2}, "dip_in_reflectance": {"wavelength_nm": 420, "reflectance_percent": 19}, "interband_ε2": {"0.5 eV": 0.23, "0.75 eV": 4.3, "1 eV": 5.6, "1.25 eV": 4.3, "1.5 eV": 3.0, "2 eV": 3.2, "3 eV": 2.6, "5 eV": 8.0}, "colour_CIELAB": {"L*": 58, "a*": -5, "b*": 8, "C*": 9}, "sunlight_absorbed_by_an_opaque_piece_percent": 76, "daylight_through_a_10_nm_film_percent": 58, "width_of_hyperbolic_range_eV": 0.35, "absorption_of_a_small_sphere_in_water_um2_per_um3": {"400 to 700 nm": 11, "700 to 1350 nm": 4.9}, "mean_interband_ε2_from_800_to_2500_nm": 3.8}, "ground_state": {"method": "r²SCAN", "program": "dft", "energy_above_hull_meV_per_atom": 0, "magnetic_order": "none"}, "notes_on_the_results": {"notes": ["In this method it is a semimetal, whose few free carriers depend on how the Fermi level is smeared. Their plasma energy comes out about 1.2 eV (0.3 across c and 2.0 along c), which is too rough to count as a value, and the plasmon gets none either.", "Up to 8 eV, the mean ε₂ of the transitions between bands has local peaks of 5.6 at 1.0 eV, 5.8 at 2.3 eV, 8.1 at 4.9 eV and 5.6 at 6.2 eV. It first reaches 1 at 0.60 eV.", "Between 0.5 and 5 eV, a small sphere of it in water absorbs with its most prominent peak at 0.60 eV, where its cross-section for each volume is 11 μm² per μm³ and ε is −3.4 + 1.9i for the polarisation that absorbs most. By 5 eV that cross-section has risen further, to 42. The sphere's plasmon needs ε₁ near −3.5 and a small ε₂.", "From 0.3 eV, the lowest energy that is looked at, to 0.65 eV the crystal is hyperbolic: ε₁ is negative for one polarisation and positive for another, and in both larger in size than ε₂. The loss matters least at 0.42 eV, where ε is 11 + 0.36i across c and −15 + 5.2i along c. Its upper end is set by the negative ε₁, where ε is −1.4 + 1.6i along c.", "The remaining notes are on the crystal's structure and ground state.", "The ground state's bands, in r²SCAN, touch or overlap only slightly, and that functional can close a real gap."]}, "run_times": {"this_property": ["r²SCAN single point with independent-particle optics (14 atoms, 216 k-points, 132 empty bands): 24 min on 4 vCPUs (AMD EPYC)."]}}